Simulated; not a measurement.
{"material": "amorphous SiO₂/largely crystalline HfO₂ with an oxide layer of 75% Dy and 25% Sm", "family": "dipole layers between amorphous silica and largely crystalline hafnia", "design": {"dopant": "Dy", "codopant": "Sm", "share": 25}, "added_cations_1e14_per_cm2": {"Dy": 5.44, "Sm": 1.81}, "method": "Learned potentials made this structure. NEP89 quenched the two films, and PET-MAD relaxed them, and then, with every mass set to 25 u, melted the middle of the stack at 5000 K, held it at 3200 K for 4.5 ps, cooled it to 1400 K in 9 ps and then to 100 K, and relaxed it. r²SCAN in our DFT code at 500 eV (PAW, Γ point, dipole correction) then relaxed it for up to 12 steps, towards 0.12 eV/Å. Atoms tagged 0 stayed where the potentials put them, and those tagged 2 moved as one body. The undoped stacks' and crystalline oxides' values were calculated beforehand in our DFT code, with the same PAW files. A threshold shift is the vacuum step of a blank, which is the same stack with a layer of HfO₂, less this stack's. The learned potential is poor for open 4f shells, so it melted Y in place of Dy, and only the DFT relaxation tells the two apart. There Dy is trivalent, with its 4f electrons held in the core, so their levels are left out of the gap. The learned potential is poor for open 4f shells, so it melted Y in place of Sm, and only the DFT relaxation tells the two apart. There Sm is trivalent, with its 4f electrons held in the core, so their levels are left out of the gap.", "check_against_measurements": "This method missed its check: for six elements, differences between mean shifts were 0.32 V off, where 0.25 was allowed and predicting no change gives 0.44. That supports a large change's direction, and not its size. The other quantities are unchecked. Measured with Dy alone, in other stacks: about −0.25 V from a 1 nm cap, of which an unknown share reached the interface (Van Elshocht et al., Journal of Vacuum Science and Technology B 27, 209, 2009). No measured shift was compared for Sm.", "limits": "There is no silicon channel, gate metal or fixed charge, and the layer was put at the interface by hand. The potentials have no explicit long-range electrostatics. PET-MAD's energies favour large dipoles more than r²SCAN's do, so it probably exaggerates differences between layers. The slab's free faces can set its gap. The melt's height is fixed by an assumed volume for each oxide, which the added thickness mostly repeats.", "note": "This is one small glass. Its step scatters from glass to glass by 0.6 to 1.2 V, depending on the layer, so only the mean of many is a prediction. A state's shares are as our DFT code divides it among the atoms, and another division would give other shares.", "caution": "Some of these results are doubtful; see the notes after them.", "zero_of_the_shifts": "The blank only adds HfO₂ to HfO₂, which should shift nothing, yet its vacuum step lies 0.26 ± 0.05 V from that of the stack with no layer, for an unknown cause. So the zero of these shifts is unsure by about that much, and those from the blank were mostly more negative than the measured ones.", "threshold_shift_of_all_cells_V": {"mean": -0.396, "standard_error": 0.062, "cells": 128, "mean_from_the_stack_with_no_layer": -0.131}, "r2SCAN": {"vacuum_step_hafnia_less_silica_eV": -1.054, "slab_gap_eV": 4.244, "highest_filled_state_shares": {"O": 0.93, "Si": 0.0, "Hf": 0.06, "Dy": 0.0, "Sm": 0.01}, "lowest_empty_state_shares": {"O": 0.4, "Si": 0.0, "Hf": 0.6, "Dy": 0.0, "Sm": 0.0}, "threshold_shift_V": -0.569, "largest_force_left_eV_per_angstrom": 0.065, "dopants": {"Dy": {"effective_coordination_number": 5.24, "oxygen_bond_angstrom": 2.263, "share_of_its_oxygens_on_Si": 0.58, "share_of_its_oxygens_on_Hf": 0.46}, "Sm": {"effective_coordination_number": 5.94, "oxygen_bond_angstrom": 2.359, "share_of_its_oxygens_on_Si": 0.42, "share_of_its_oxygens_on_Hf": 0.75}}, "Si_O_Si_bridges": 38, "oxygens_on_one_Si": 19, "O_O_bonds": 0}, "structure_from_the_learned_potentials": {"cell_angstrom": [10.5, 10.5, 29.0], "elements": "O Si O Si O O O Si Si Si Si O O O O O O O Si O O O O O O O O Si Si O O O Si Si Si Si O O O O O Si O Si Si O O Si O O O Si Si Si O O Si O O O O O O O O O O Si Si O O Si O O O O Hf O Hf O Hf O O O O O O O Hf O O O O Hf O Hf Hf Hf Hf Hf O O O O O O O O Hf Hf O O O O O O O O Hf Hf O O Hf O Hf O O Hf O Hf O Hf O O Hf O Hf O Hf Hf O Hf O O O Dy O O O O O O Dy O Dy O Dy O Sm Sm O Dy Dy O", "tags": "11100011011101111000110011011101001011001111000111100000000100000100000112211211111112122112122122112222121111211122211212222222211211212212112211111111111111111111", "positions_angstrom": [[6.638, 1.908, 13.613], [1.918, 6.97, 11.986], [6.14, 2.921, 9.15], [8.991, 2.382, 6.322], [5.299, 9.043, 7.221], [9.316, 6.219, 5.236], [2.776, 7.004, 13.335], [1.796, 6.299, 19.045], [4.609, 7.704, 7.804], [0.421, 4.732, 10.564], [3.477, 1.343, 12.312], [8.078, 1.614, 10.323], [9.418, 9.768, 7.584], [8.195, 9.831, 13.824], [7.007, 5.459, 9.613], [0.787, 5.869, 11.696], [4.466, 5.014, 9.708], [3.86, 3.095, 8.11], [1.38, 1.75, 6.681], [6.755, 5.609, 5.229], [9.672, 1.584, 13.874], [4.815, 7.703, 9.378], [10.026, 8.776, 5.235], [5.055, 3.831, 5.97], [2.043, 0.873, 13.006], [7.453, 6.035, 16.738], [8.08, 2.36, 7.676], [4.425, 6.615, 10.48], [7.432, 5.427, 15.209], [5.895, 4.851, 14.852], [10.437, 7.407, 7.434], [2.071, 7.725, 18.39], [5.292, 5.45, 5.902], [2.692, 6.386, 6.253], [2.637, 0.864, 9.427], [8.342, 5.941, 8.862], [5.332, 6.578, 11.74], [9.692, 5.366, 9.651], [0.071, 2.704, 6.594], [8.96, 0.892, 5.618], [1.83, 4.382, 9.672], [9.688, 10.43, 13.566], [7.474, 6.846, 14.376], [0.525, 9.521, 10.973], [9.948, 10.167, 6.085], [8.339, 5.241, 7.421], [8.464, 3.611, 5.403], [7.288, 1.734, 8.951], [9.85, 8.188, 17.585], [1.628, 10.312, 10.122], [3.196, 1.741, 10.702], [4.161, 2.634, 6.587], [5.199, 0.071, 7.736], [8.218, 5.172, 5.802], [0.951, 0.298, 6.083], [2.693, 2.35, 5.916], [10.4, 7.28, 5.803], [2.547, 5.174, 7.346], [3.906, 0.121, 8.714], [10.232, 8.634, 9.883], [8.208, 7.57, 8.703], [5.4, 6.366, 7.269], [3.919, 6.022, 5.219], [6.625, 0.3, 8.444], [1.715, 1.569, 8.244], [1.311, 8.501, 11.988], [4.995, 1.237, 6.61], [9.597, 8.398, 8.434], [3.162, 4.442, 8.674], [3.12, 7.67, 7.147], [1.366, 6.71, 5.401], [6.112, 4.211, 10.105], [5.358, 6.253, 20.174], [1.736, 9.714, 23.777], [1.737, 6.217, 23.781], [0.073, 9.458, 14.516], [3.978, 4.436, 19.716], [1.735, 2.714, 23.777], [6.159, 9.719, 18.134], [10.136, 9.715, 19.928], [3.578, 1.081, 19.718], [7.42, 8.308, 18.951], [5.513, 4.495, 18.273], [2.617, 9.762, 19.807], [6.772, 2.519, 16.342], [4.141, 4.467, 21.768], [9.849, 0.867, 17.665], [9.391, 4.472, 21.766], [2.887, 7.965, 23.353], [8.216, 3.047, 18.701], [5.182, 9.71, 20.085], [9.395, 7.964, 21.768], [6.96, 9.555, 16.321], [2.884, 0.965, 23.35], [6.662, 0.967, 21.964], [1.748, 4.047, 16.413], [0.301, 9.715, 22.248], [5.552, 6.216, 22.252], [3.808, 8.151, 19.733], [6.48, 6.371, 18.488], [9.388, 0.971, 21.765], [1.416, 4.467, 21.963], [9.428, 9.719, 23.716], [9.426, 2.719, 23.717], [5.314, 2.678, 20.116], [9.429, 6.216, 23.723], [4.654, 8.597, 14.461], [7.293, 0.719, 18.954], [9.256, 7.85, 19.426], [9.616, 4.338, 19.294], [6.666, 4.468, 21.962], [0.298, 6.174, 19.744], [8.279, 5.936, 19.413], [2.864, 6.241, 20.256], [4.138, 0.966, 21.767], [6.988, 6.216, 23.78], [4.178, 9.717, 23.725], [4.802, 0.973, 17.987], [5.311, 2.842, 14.732], [8.133, 0.967, 23.349], [10.391, 2.676, 20.12], [4.178, 6.214, 23.721], [8.137, 7.966, 23.351], [1.421, 7.966, 21.961], [2.884, 4.464, 23.351], [6.985, 2.718, 23.778], [6.668, 7.965, 21.963], [5.548, 2.718, 22.251], [6.987, 9.715, 23.778], [9.216, 1.08, 19.492], [2.375, 5.071, 18.165], [5.549, 9.715, 22.252], [5.033, 7.914, 18.084], [2.185, 1.162, 18.199], [0.298, 2.717, 22.248], [8.526, 4.278, 14.914], [8.136, 4.467, 23.351], [1.412, 0.966, 21.961], [3.046, 1.251, 16.431], [0.3, 6.217, 22.252], [4.645, 0.985, 15.242], [6.298, 2.546, 18.276], [4.143, 7.972, 21.77], [4.175, 2.716, 23.72], [2.81, 2.909, 19.943], [1.153, 2.886, 13.454], [3.777, 2.734, 13.163], [10.432, 3.498, 11.518], [6.456, 3.875, 11.599], [2.854, 6.831, 10.668], [4.41, 0.059, 12.548], [1.44, 4.67, 14.661], [6.035, 10.24, 14.133], [2.346, 9.919, 16.086], [5.021, 6.668, 13.82], [1.258, 2.214, 15.723], [8.162, 2.631, 12.191], [10.381, 4.099, 17.447], [1.08, 9.74, 17.941], [8.641, 8.393, 15.59], [10.049, 10.358, 11.947], [2.599, 9.323, 13.983], [9.12, 2.544, 16.2], [3.65, 3.266, 16.218]]}, "structure_after_r2SCAN": {"cell_angstrom": [10.5, 10.5, 29.0], "elements": "O Si O Si O O O Si Si Si Si O O O O O O O Si O O O O O O O O Si Si O O O Si Si Si Si O O O O O Si O Si Si O O Si O O O Si Si Si O O Si O O O O O O O O O O Si Si O O Si O O O O Hf O Hf O Hf O O O O O O O Hf O O O O Hf O Hf Hf Hf Hf Hf O O O O O O O O Hf Hf O O O O O O O O Hf Hf O O Hf O Hf O O Hf O Hf O Hf O O Hf O Hf O Hf Hf O Hf O O O Dy O O O O O O Dy O Dy O Dy O Sm Sm O Dy Dy O", "tags": "11100011011101111000110011011101001011001111000111100000000100000100000112211211111112122112122122112222121111211122211212222222211211212212112211111111111111111111", "positions_angstrom": [[6.64, 1.777, 13.376], [1.89, 6.891, 11.923], [6.126, 2.921, 9.127], [8.991, 2.382, 6.322], [5.299, 9.043, 7.221], [9.316, 6.219, 5.236], [2.749, 6.894, 13.265], [1.744, 6.141, 18.736], [4.609, 7.704, 7.804], [0.405, 4.694, 10.498], [3.496, 1.284, 12.166], [8.069, 1.655, 10.319], [9.418, 9.768, 7.584], [8.226, 9.711, 13.531], [7.014, 5.445, 9.608], [0.743, 5.819, 11.646], [4.466, 5.016, 9.671], [3.86, 3.095, 8.11], [1.38, 1.75, 6.681], [6.755, 5.609, 5.229], [9.643, 1.517, 13.75], [4.798, 7.722, 9.376], [10.026, 8.776, 5.235], [5.055, 3.831, 5.97], [2.099, 0.788, 12.898], [7.528, 5.841, 16.405], [8.08, 2.36, 7.676], [4.402, 6.604, 10.436], [7.406, 5.253, 14.87], [5.848, 4.704, 14.671], [10.437, 7.407, 7.434], [2.073, 7.522, 18.023], [5.292, 5.45, 5.902], [2.692, 6.386, 6.253], [2.627, 0.841, 9.382], [8.342, 5.941, 8.862], [5.321, 6.549, 11.676], [9.696, 5.364, 9.608], [0.071, 2.704, 6.594], [8.96, 0.892, 5.618], [1.826, 4.361, 9.648], [9.698, 10.374, 13.421], [7.399, 6.656, 14.032], [0.582, 9.472, 10.908], [9.948, 10.167, 6.085], [8.339, 5.241, 7.421], [8.464, 3.611, 5.403], [7.284, 1.738, 8.948], [9.828, 7.944, 17.311], [1.691, 10.211, 10.039], [3.124, 1.773, 10.618], [4.161, 2.634, 6.587], [5.199, 0.071, 7.736], [8.218, 5.172, 5.802], [0.951, 0.298, 6.083], [2.693, 2.35, 5.916], [10.4, 7.28, 5.803], [2.547, 5.174, 7.346], [3.906, 0.121, 8.714], [10.252, 8.576, 9.869], [8.208, 7.57, 8.703], [5.4, 6.366, 7.269], [3.919, 6.022, 5.219], [6.625, 0.3, 8.444], [1.715, 1.569, 8.244], [1.325, 8.433, 11.93], [4.995, 1.237, 6.61], [9.597, 8.398, 8.434], [3.162, 4.442, 8.674], [3.12, 7.67, 7.147], [1.366, 6.71, 5.401], [6.1, 4.209, 10.081], [5.297, 6.131, 19.801], [1.67, 9.567, 23.416], [1.671, 6.07, 23.421], [0.072, 9.429, 14.405], [3.918, 4.278, 19.367], [1.668, 2.567, 23.417], [6.111, 9.565, 17.776], [10.049, 9.572, 19.597], [3.526, 0.916, 19.373], [7.374, 8.157, 18.574], [5.485, 4.347, 17.935], [2.574, 9.591, 19.443], [6.787, 2.377, 16.053], [4.075, 4.32, 21.407], [9.76, 0.736, 17.328], [9.324, 4.325, 21.406], [2.82, 7.818, 22.992], [8.165, 2.893, 18.404], [5.131, 9.548, 19.719], [9.328, 7.817, 21.408], [6.934, 9.434, 15.983], [2.817, 0.818, 22.99], [6.595, 0.82, 21.604], [1.702, 3.887, 16.153], [0.234, 9.568, 21.887], [5.485, 6.069, 21.892], [3.777, 7.975, 19.365], [6.443, 6.203, 18.131], [9.321, 0.824, 21.404], [1.35, 4.32, 21.602], [9.361, 9.572, 23.355], [9.359, 2.572, 23.357], [5.259, 2.533, 19.768], [9.362, 6.069, 23.363], [4.71, 8.507, 14.227], [7.233, 0.559, 18.627], [9.178, 7.694, 19.13], [9.546, 4.194, 18.99], [6.599, 4.321, 21.601], [0.244, 6.022, 19.418], [8.201, 5.784, 19.11], [2.801, 6.089, 19.95], [4.071, 0.819, 21.407], [6.922, 6.069, 23.42], [4.112, 9.57, 23.365], [4.762, 0.827, 17.645], [5.31, 2.71, 14.484], [8.066, 0.82, 22.989], [10.342, 2.528, 19.769], [4.112, 6.067, 23.36], [8.071, 7.818, 22.991], [1.354, 7.819, 21.601], [2.817, 4.317, 22.991], [6.918, 2.571, 23.418], [6.602, 7.818, 21.603], [5.481, 2.57, 21.891], [6.92, 9.568, 23.418], [9.148, 0.935, 19.164], [2.327, 4.894, 17.88], [5.482, 9.568, 21.892], [5.005, 7.747, 17.701], [2.144, 1.07, 17.875], [0.232, 2.57, 21.888], [8.448, 4.088, 14.44], [8.069, 4.32, 22.99], [1.346, 0.819, 21.6], [3.059, 1.14, 16.14], [0.234, 6.07, 21.891], [4.649, 0.846, 14.941], [6.261, 2.385, 17.962], [4.077, 7.825, 21.41], [4.108, 2.569, 23.359], [2.769, 2.754, 19.636], [1.127, 2.758, 13.238], [3.792, 2.683, 12.98], [10.416, 3.44, 11.402], [6.383, 3.888, 11.589], [2.826, 6.775, 10.604], [4.423, -0.014, 12.28], [1.379, 4.552, 14.428], [6.083, 10.127, 13.818], [2.458, 9.778, 15.815], [4.953, 6.531, 13.725], [1.232, 2.077, 15.452], [8.16, 2.726, 12.18], [10.305, 3.963, 17.129], [1.022, 9.576, 17.551], [8.64, 8.171, 15.303], [10.151, 10.38, 11.835], [2.711, 9.242, 13.763], [9.093, 2.406, 15.924], [3.633, 3.149, 15.947]]}, "notes_on_the_results": {"known_limit": "Where our DFT code holds a lanthanide's 4f shell in the core, it uses pslibrary's PAW files with an added f projector. That projector was set by agreement with VASP, so a repeat in VASP isn't wholly independent. "}, "run_times": ["melt and quench of 2 cells with the learned potential PET-MAD, 64 runs (164 atoms): 2,102 to 5,793 s each on 4 vCPUs (AMD EPYC, Intel Xeon).", "r²SCAN relaxation in our DFT code, 128 runs (164 atoms): 162 to 1,256 s each on 16 vCPUs (AMD EPYC, Intel Xeon).", "HSE06 single point in our DFT code, 4 runs (164 atoms): 432 to 1,277 s each on 16 vCPUs (AMD EPYC, Intel Xeon)."]}